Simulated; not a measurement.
{"formula": "Cs3LaNp2Te6", "space_group": "C2/m", "property": "Mössbauer parameters", "of": {"nucleus": "237Np"}, "method": {"name": "r²SCAN+rVV10", "program": "dft", "known_error": "In our tests its isomer shifts missed 6 measured ones by 6 mm/s on average, of a range of 92."}, "notes": ["The parameters are for atoms at rest. They are calculated with harder PAW data than usual. Velocities are for the γ ray of 59.54 keV. The coupling is eQVzz, for the ground level's tabulated quadrupole moment Q of +3886 mb (Stone, IAEA, INDC(NDS)-0833, 2021).", "The isomer shift is against NpAl₂, from the density at the nucleus by a straight line that is fitted to the measured shifts of 6 sites. So few sites, of which only one is in a metal, make the known error itself unsure. The one of Np(VI) was missed by 16 mm/s when it was left out of the fit. We haven't compared this nucleus's calculated couplings with measured ones.", "Spin–orbit coupling is left out, which can move the gradients at and beside Np and Te. In our tests it moved some heavy elements' by next to nothing, and Bi's in Bi₂Se₃ by over half.", "The gradients are those of the magnetic state, whose order, uneven filling of the orbitals or slight distortion can give a site a gradient or an asymmetry that the structure's symmetry forbids.", "The remaining notes are on the crystal's structure and ground state.", "A partly filled 5f shell has several states in r²SCAN, and a calculation can end in one that is up to 0.1 eV per atom above the lowest, with another gap and another ranking of the magnetic orders.", "The ground state's moments on neptunium are the spins alone, without the orbital moments that spin–orbit coupling brings. The real moments on neptunium, and their order, may be quite different, or they may vanish.", "With moments on an open 5f shell, the gap in r²SCAN+rVV10 was typically one to two thirds of HSE06's in our tests, both without spin–orbit coupling, which may narrow them.", "With spin–orbit coupling a gap in r²SCAN+rVV10 is usually too narrow, so it needn't be nearer the real one than the gap without.", "r²SCAN+rVV10 can choose the wrong magnetic order, or give one to a crystal that really has none."], "caution": "The crystal's structure or ground state is in some doubt; see the notes after the results.", "values": {"sites": {"Np": {"isomer_shift_mm_per_s": 25, "quadrupole_coupling_mm_per_s": null}}}, "structure": {"cell": {"a": 8.066, "b": 13.998, "c": 9.265, "beta": 106.98}, "sites": [["Cs", "2a", 0, 0, 0], ["Cs", "4g", 0, 0.3352, 0], ["La", "2d", 0, 0.5, 0.5], ["Np", "4h", 0, 0.1668, 0.5], ["Te", "4i", 0.2265, 0, 0.6958], ["Te", "8j", 0.2349, 0.3309, 0.6969]], "relaxed_in": "r²SCAN+rVV10", "starting_structure": "a calculated one from the Alexandria database"}, "ground_state": {"method": "r²SCAN+rVV10", "program": "dft", "energy_above_hull_meV_per_atom": 0, "magnetic_order": "antiferromagnetic"}, "notes_on_the_results": {"notes": ["At Np the calculation gives a quadrupole coupling eQVzz of +8.01 mm/s, from Vzz = +4.10 at 49° to its shortest bond (to Te) and η = 0.86, with Vzz in 10²¹ V/m².", "No quadrupole coupling is given as a value, since the f shell may be partly filled, and this calculation can't be relied on for which of its orbitals are filled.", "No hyperfine field is given, since at Np it usually comes mostly from the 5f electrons' orbital moment, which needs spin–orbit coupling.", "The remaining notes are on the crystal's structure and ground state.", "In its magnetic order, a distortion strains the crystal by up to 0.2%, which is averaged out in the structure that is given.", "The ground state's band edges weren't searched for again with spin–orbit coupling, so its gap with that may be too wide."]}, "run_times": {"this_property": ["r²SCAN+rVV10 single point with electric field gradients (24 atoms, 48 k-points, spin-polarised, 800 eV cutoff): 6.9 min on 32 vCPUs (Intel Xeon)."]}}